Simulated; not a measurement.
{"formula": "Mg4Mo2O9", "space_group": "C2/c", "property": "relaxed structure and formation energy", "method": {"name": "r²SCAN+U (U = 2.7 eV on Mo)", "program": "dft", "known_error": "On oxides and halides with a U in our tests, it missed measured formation enthalpies by 0.03 eV per atom and volumes by 1% on average. Its competing phases and elements may have used one too. Put on one zero, their energies agreed within 0.13 meV per atom in nine of ten, but about one magnetic run in fifty ended in another state."}, "notes": ["The hull is built from a list of measured and predicted phases of these elements, in the same method. Most of those were relaxed by a learned potential and then loosely by DFT, which in a few left the potential's cell as it was.", "The energies of the metals with a U, and of O₂, F₂ and Cl₂, each have a shift that is fitted to measured formation enthalpies.", "A label such as Mg1 counts that element's sites, in the structure's order.", "The formation energy is relative to hcp Mg, Mo's fitted energy and O₂'s fitted energy.", "Our list of phases has no other structure of this formula, so none was compared.", "The gap in r²SCAN+U may be too narrow, but a U on Mo or W can also open a gap in a crystal that is really a metal.", "r²SCAN+U can choose the wrong magnetic order, or give one to a crystal that really has none.", "A U can give moments to a compound with one d electron that really has none, as it does the metal SrVO₃, and VO₂, whose ions really pair."], "caution": "Some of these results are doubtful; see the notes after them.", "values": {"formation_energy_eV_per_atom": -2.548, "energy_above_hull_meV_per_atom": 41, "band_gap_eV": 1.45, "gap_is_direct": false, "least_direct_gap_eV": 1.51, "density_g_per_cm3": 4.51, "volume_Å3_per_atom": 10.64, "magnetic_order": "ferromagnetic", "kind_of_order_is_decided_in_this_method": true, "net_moment_μB_per_formula_unit": 2.0, "dimensions_of_bonding": 3, "is_polar": false, "nearest_neighbours_Å": {"Mo–O": 1.82, "Mg–O": 2.01}, "neighbours": {"Mg1 and Mg2": "6 O at 2.01 to 2.22 Å [MgO₆ octahedron, angles 79 to 105°]", "Mo": "6 O at 1.82 to 2.13 Å [MoO₆ octahedron, uneven bonds, angles 75 to 106°]", "O1 and O3": "2 Mg at 2.01 to 2.04 Å and 2 Mo at 2.07 to 2.13 Å", "O2, O4 and O5": "1 Mo at 1.82 to 1.94 Å and 3 Mg at 2.03 to 2.22 Å"}, "shortest_distances_of_other_pairs_Å": {"Mg–Mg": 2.9, "Mo–Mo": 2.96, "Mg–Mo": 2.99}, "lowest_mixture_of_other_formulas": [{"formula": "MgO", "space_group": "Fm-3m", "share_of_atoms": 0.4, "formation_energy_eV_per_atom": -3.047, "structure_is_from": "the Materials Project"}, {"formula": "MgMoO4", "space_group": "C2/m", "share_of_atoms": 0.4, "formation_energy_eV_per_atom": -2.399, "structure_is_from": "the Materials Project"}, {"formula": "MoO2", "space_group": "P4_2/mnm", "share_of_atoms": 0.2, "formation_energy_eV_per_atom": -2.052, "structure_is_from": "the Materials Project"}], "energy_above_that_mixture_meV_per_atom": 41}, "structure": {"cell": {"a": 8.921, "b": 5.126, "c": 13.959, "beta": 90.92}, "sites": [["Mg", "8f", 0.1617, 0.0063, 0.4821], ["Mg", "8f", 0.1657, 0.0009, 0.6895], ["Mo", "8f", 0.0011, 0.4944, 0.644], ["O", "4e", 0, 0.7945, 0.25], ["O", "8f", 0.0233, 0.1686, 0.082], ["O", "8f", 0.1429, 0.3561, 0.2488], ["O", "8f", 0.1661, 0.3187, 0.5863], ["O", "8f", 0.1669, 0.3619, 0.9134]], "relaxed_in": "r²SCAN+U (U = 2.7 eV on Mo)", "before_relaxation": {"source": "a calculated one from the Alexandria database", "space_group": "C2/c", "cell": {"a": 9.026, "b": 5.2, "c": 14.19, "beta": 90.77}, "sites": [["Mg", "8f", 0.1617, 0.0054, 0.4818], ["Mg", "8f", 0.1656, 0.002, 0.6888], ["Mo", "8f", 0.0016, 0.4962, 0.6448], ["O", "4e", 0, 0.7944, 0.25], ["O", "8f", 0.0228, 0.1666, 0.082], ["O", "8f", 0.1439, 0.3543, 0.2486], ["O", "8f", 0.1662, 0.3181, 0.5861], ["O", "8f", 0.1669, 0.3624, 0.9142]]}}, "notes_on_the_results": {"notes": ["DFT reaches this structure both by itself and after a learned potential has taken the relaxation's first steps. No distortion of lower symmetry was looked for, except any that an order of spins or orbitals brings, so the crystal may be unstable against one.", "Occupations of the d shells' natural orbitals, out of 1 for each spin, with U = 2.7 eV on Mo: Mo, majority 0.98, 0.41, 0.38, 0.34, 0.33 and minority 0.38, 0.37, 0.28 × 2, 0.22.", "The electrons with a U may settle in several states, and this is the lowest that a search found in this cell.", "The band gap is indirect, from Γ to a point near k = (0.04, 0.63, 0.33). Both edges of the gap belong to the majority spin. The least direct gap within one spin lies at a point near k = (0.28, 0.29, 0.46). Here k is in the reciprocal axes of the conventional cell.", "A U works against bonds between atoms of Mo or W, and favours moments in their place: in our tests with r²SCAN, it removed the pairs of MoO₂'s measured structure, and took the real La₂Mo₂O₇ from 9 to 67 meV per atom above the hull. Here such atoms have moments and lie near enough to bond, so those moments, the structure and any gap may be false, and the crystal may seem more stable than it is."]}, "run_times": {"relaxation_and_ground_state": ["The learned potential PET-MAD, first guess at the structure, which DFT may not use (30 atoms): 13 s on 4 vCPUs (Intel Xeon).", "r²SCAN+U single point, 21 runs (spin-polarised): from 8 s (30 atoms, 30 k-points, light settings) to 4.0 min (120 atoms, 36 k-points) on 16 vCPUs, summing to 11 min.", "r²SCAN+U single point, 3 runs (30 atoms, light settings): from 10 s (30 k-points) to 15 s (24 k-points, spin-polarised) on 4 vCPUs (AMD EPYC), summing to 40 s.", "r²SCAN+U search for the lowest filling of the orbitals, 3 runs (30 atoms, 9 k-points, spin-polarised, light settings): 14 s to 4.6 min each on 4 vCPUs (AMD EPYC), summing to 7.9 min.", "r²SCAN+U relaxation, 5 runs (30 atoms, spin-polarised): from 18 s (24 k-points, 9 steps) to 3.0 min (144 k-points, 6 steps) on 16 vCPUs (AMD EPYC), summing to 5.6 min.", "r²SCAN+U single point with band energies, 3 runs (30 atoms, 144 k-points, spin-polarised): from 23 s (bands at 15 k-points) to 43 s (bands at 69 k-points) on 16 vCPUs (AMD EPYC), summing to 1.8 min.", "Together these used 5.4 vCPU-hours."]}}